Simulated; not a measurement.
{"title": "Dissociative adsorption, on bare Ir(111): MoO₂Cl₂ dissociates at its bond to O", "sort": "dissociative adsorption", "process": "Steps of this sort occur in chemical vapour and atomic layer deposition. These molecules and this surface are one of many combinations that were calculated for comparison, and need not be a working process.", "equation": "MoO₂Cl₂ → MoOCl₂* + O*", "notation": "A star marks what is bound to the surface.", "surface": "bare Ir(111)", "molecules": ["MoO₂Cl₂, dichlorodioxomolybdenum"], "series": [{"series": "on several surfaces: MoO₂Cl₂ dissociates at its bond to O", "what_changes": "the surface", "here": "bare Ir(111)"}, {"series": "on bare Ir(111): MoO₂Cl₂ dissociates at its bond to L", "what_changes": "which ligand L reacts", "here": "O"}], "method": {"slab": "The slab was cut from the bulk crystal, with 4 atomic layers. The lowest 2 are held at the bulk's places. The cell has r²SCAN+rVV10's own lattice constants. For this record DFT relaxed all but the 32 held atoms of the slab's 64 (Ir₆₄), in a periodic cell of 10.84 by 10.84 Å at 120° (1.02 nm²) that is 25 Å high.", "dft": "Plane-wave PAW DFT in our DFT code, with a cutoff of 570 eV (around which the plane waves fade out), a 3×3 mesh of k-points shifted from Γ by 0.5 and 0.5 of a step, Gaussian smearing of 0.2 eV and a dipole correction. Each gas is one molecule in a box, at the same cutoff. Structures were converged on r²SCAN+rVV10's own forces, to 0.03 eV/Å unless a doubt says otherwise, by our optimiser, in which a learned potential only chooses the next point. Each energy is then a single point with a search for lower electronic states, magnetic ones included. The values in rev-vdW-DF2 and RPBE are such single points on r²SCAN+rVV10's structures, and not those methods' own minima or saddles. RPBE has no dispersion term, so can put a state that dispersion binds, as it does a large adsorbed molecule, far too high.", "search": "Paths were searched with the potential PET-MAD (PET-MAD-S 1.6, learned from r²SCAN without spin), with D3(BJ) added. From 6 choices of reacting atoms it relaxed 223 poses with the bonds half made, tried to climb from 32 of them to saddles, and drove the bonds from 20 other starts, and found 43 paths, repeats included. The choices were of these sorts: over one Ir atom; with the molecule's Mo brought to an Ir atom bonded to nine Ir, and its O to an Ir atom bonded to nine Ir; with only the ligand brought to an Ir atom bonded to nine Ir. A second learned potential made 183 further searches for saddles and relaxed 200 poses of the adsorbed gas. The path that is given began as the second potential's proposal. 6 of the lowest paths were then tried in DFT. The record gives one that runs downhill from the gas if there is one, and otherwise the lowest, preferring those without side reactions. Each saddle has a negative curvature in DFT, and was followed down on both sides. A lower path, or another reaction altogether, may exist. Any barrier between the gas and the path's start wasn't searched for in DFT.", "zero_point_terms": "They are harmonic, from the vibrations of 7 atoms at and around the reacting bonds, with all the others held. Each is for r²SCAN+rVV10's own states, and needn't suit a method whose value is between others.", "warnings": "The optimiser's points go through the program's interface for dynamics, which can warn of a trajectory's energy whenever the search jumps to an unrelated structure. A real change of electronic state at a given structure shows against its single point, and is then listed as a doubt."}, "known_errors": ["This sort of step missed our check against measurements. Against 10 barriers from the gas to the dissociation of H₂, CH₄ and NH₃ on elemental metals, derived from experiments, r²SCAN+rVV10 was off by 0.34 eV on average (55% of their mean size), and too low in 9. Of 24 differences over 0.3 eV between those cases, r²SCAN+rVV10 had the right sign in 24, and was off by 0.26 eV (35%) on average. Most of the references are for a rigid face, where ours relaxes. That of H₂ on Ru is on the way in from the gas, where ours is a later saddle. No precursor was checked.", "In 97 random steps of this kind, searched with one potential, a second search with twice the tries found a path more than 0.1 eV lower, or one with no barrier, in 16, where barriers averaged 0.9 eV. Three slower ones hadn't ended, and neither search can find a mechanism that wasn't among its routes.", "On our structures, mostly of non-metals, VASP's single points repeated 133 of r²SCAN+rVV10's barriers to 0.008 eV on average (1% of their mean size), and 159 reaction energies to 0.012 eV (1%). A finer k-mesh moved such values by under 0.01 eV on average (under 1%), and by 0.17 eV at most.", "Energies are electronic ones, extrapolated to no smearing, with no zero-point, thermal or entropy terms and no spin–orbit coupling. They hold for this slab and coverage, and the slab's size wasn't varied for this case."], "doubts": ["Some of these results are doubtful; see the notes after them."], "reacting_bonds": {"site_and_mechanism": "with the molecule's Mo brought to an Ir atom bonded to nine Ir, and its O to an Ir atom bonded to nine Ir", "bonds_to_break": ["Mo65–O67"], "pairs_that_the_search_drew_together": ["Mo65–Ir52", "O67–Ir51"]}, "outcome": "One saddle was found on the path.", "values": [{"quantity": "barrier", "definition": "The energy of the saddle less that of the path's start.", "eV": {"r²SCAN+rVV10": 0.22, "rev-vdW-DF2": 0.19, "RPBE": 0.15}, "agreement": "The slab's 2 methods with dispersion span 0.03 eV, or 14% of r²SCAN+rVV10's value.", "zero_point_term_to_add_eV": {"r²SCAN+rVV10": -0.01}}, {"quantity": "saddle's energy from the gas", "definition": "The energy of the saddle less that of the reactants apart. It's negative where the saddle lies below the gas's level.", "eV": {"r²SCAN+rVV10": -1.31, "rev-vdW-DF2": -0.82, "RPBE": 0.83}, "agreement": "The slab's 2 methods with dispersion agree on the sign, and span 0.49 eV, or 37% of r²SCAN+rVV10's value. RPBE, without dispersion, has the opposite sign to r²SCAN+rVV10.", "zero_point_term_to_add_eV": {"r²SCAN+rVV10": -0.02}}, {"quantity": "reverse barrier", "definition": "The energy of the saddle less that of the path's end.", "eV": {"r²SCAN+rVV10": 0.23, "rev-vdW-DF2": 0.21, "RPBE": 0.32}, "agreement": "The slab's 2 methods with dispersion span 0.02 eV, or 9% of r²SCAN+rVV10's value.", "zero_point_term_to_add_eV": {"r²SCAN+rVV10": -0.02}}, {"quantity": "largest rise", "definition": "Each method's own largest rise from one state to a later one, between the reactants and the products, among the states that it calculated. In r²SCAN+rVV10 it's from the path's start to the saddle.", "eV": {"r²SCAN+rVV10": 0.22, "rev-vdW-DF2": 0.19, "RPBE": 0.83}, "agreement": "The slab's 2 methods with dispersion span 0.03 eV, or 14% of r²SCAN+rVV10's value.", "zero_point_term_to_add_eV": {"r²SCAN+rVV10": -0.01}}, {"quantity": "adsorption energy", "definition": "The energy of the path's start less that of the reactants apart. It's negative where the gas binds, before it reacts. Only places near the reacting sites were searched.", "eV": {"r²SCAN+rVV10": -1.53, "rev-vdW-DF2": -1.01, "RPBE": 0.68}, "agreement": "The slab's 2 methods with dispersion agree on the sign, and span 0.52 eV, or 34% of r²SCAN+rVV10's value. RPBE, without dispersion, has the opposite sign to r²SCAN+rVV10.", "zero_point_term_to_add_eV": {"r²SCAN+rVV10": 0.0}}, {"quantity": "reaction energy", "definition": "The energy of the path's end less that of the reactants apart. It's negative where the step releases energy. The product is the minimum in which this path ends, and may not be the lowest.", "eV": {"r²SCAN+rVV10": -1.53, "rev-vdW-DF2": -1.03, "RPBE": 0.51}, "agreement": "The slab's 2 methods with dispersion agree on the sign, and span 0.50 eV, or 33% of r²SCAN+rVV10's value. RPBE, without dispersion, has the opposite sign to r²SCAN+rVV10.", "zero_point_term_to_add_eV": {"r²SCAN+rVV10": 0.0}}, {"quantity": "reaction energy to the lowest product found", "definition": "The same equation's energy, to the lowest product of a separate search over sites and conformers, which a learned potential proposed and DFT relaxed. No path to that product was calculated. This case's series take this value. Its route or site, before it relaxed: with the molecule's Mo brought to an Ir atom bonded to nine Ir, and its O to an Ir atom bonded to nine Ir. In it Mo65 is bonded to O66, Cl69, Cl68, Ir52, Ir53 and Ir56; O67 is bonded to Ir50, Ir51 and Ir55. It's the lower of the two in r²SCAN+rVV10, but in RPBE the product of the plain reaction energy lies lower.", "eV": {"r²SCAN+rVV10": -1.64, "rev-vdW-DF2": -1.09, "RPBE": 0.57}, "agreement": "The slab's 2 methods with dispersion agree on the sign, and span 0.55 eV, or 34% of r²SCAN+rVV10's value. RPBE, without dispersion, has the opposite sign to r²SCAN+rVV10."}], "rate_constants": {"about": "log₁₀ of rates in s⁻¹ over one saddle at one site, by harmonic transition-state theory. Each takes its method's energies, and r²SCAN+rVV10's quantum vibrations of the atoms that the zero-point terms cover, with those under 50 cm⁻¹ raised to that. The spread is that of the methods with dispersion. It isn't the whole error, since tunnelling, other paths, anharmonic motion and the other atoms' entropy are left out. None is given where a barrier is too low for the theory, or from a molecule that the method binds by under 3kT. They haven't been checked against measurements, and aren't rates of growth or etching.", "tables": [{"of": "From the path's start over the saddle. The molecule can desorb instead, so this doesn't rank gases by how readily they react.", "rates": [{"celsius": 100, "log10_per_second": {"r²SCAN+rVV10": 9.9, "rev-vdW-DF2": 10.4, "RPBE": null}, "spread_in_decades": 0.5}, {"celsius": 200, "log10_per_second": {"r²SCAN+rVV10": 10.6, "rev-vdW-DF2": 10.9, "RPBE": null}, "spread_in_decades": 0.3}, {"celsius": 300, "log10_per_second": {"r²SCAN+rVV10": 11.0, "rev-vdW-DF2": 11.3, "RPBE": null}, "spread_in_decades": 0.3}, {"celsius": 400, "log10_per_second": {"r²SCAN+rVV10": 11.3, "rev-vdW-DF2": 11.5, "RPBE": null}, "spread_in_decades": 0.2}]}, {"of": "Backwards from the path's end over the saddle.", "rates": [{"celsius": 100, "log10_per_second": {"r²SCAN+rVV10": 9.5, "rev-vdW-DF2": 9.8, "RPBE": 8.3}, "spread_in_decades": 0.3}, {"celsius": 200, "log10_per_second": {"r²SCAN+rVV10": 10.2, "rev-vdW-DF2": 10.4, "RPBE": 9.2}, "spread_in_decades": 0.2}, {"celsius": 300, "log10_per_second": {"r²SCAN+rVV10": 10.6, "rev-vdW-DF2": 10.7, "RPBE": 9.8}, "spread_in_decades": 0.1}, {"celsius": 400, "log10_per_second": {"r²SCAN+rVV10": 10.9, "rev-vdW-DF2": 11.0, "RPBE": 10.2}, "spread_in_decades": 0.1}]}]}, "states": {"about": "All of these are r²SCAN+rVV10's, unless a key names another method. An atom's number is its place in the cell, and a bonded neighbour is any atom within about 1.3 times the sum of the covalent radii, which at a saddle can be a mere contact. Energies count from the surface before the step, with any arriving gas far away. An imaginary wavenumber is from DFT's curvature along a direction that the optimiser's model gave, so its size is a lower limit. Where a molecule has no bound empty level, its LUMO is a state of its box. A d band's centre is taken from 10 eV below the Fermi level to 5 eV above. The dipole is the whole cell's, and is positive where its positive end is on top.", "in_order": [{"state": "the surface before the step", "is": "a minimum", "bonded_neighbours_Å": {"Ir51": "9 Ir at 2.68 to 2.71", "Ir52": "9 Ir at 2.68 to 2.71"}, "bader_charges_e": {"Ir51": -0.07, "Ir52": -0.07}, "work_function_eV": 5.63, "d_band_centres_from_the_fermi_level_eV": {"Ir51": -2.39, "Ir52": -2.39}, "dipole_e_Å": 0.01}, {"state": "the arriving gas", "is": "a molecule of MoO₂Cl₂", "lengths_Å": {"Mo65–O67": 1.68}, "bonded_neighbours_Å": {"Mo65": "O67 1.68, O66 1.68, Cl69 2.25, Cl68 2.25", "O67": "Mo65 1.68"}, "bader_charges_e": {"Mo65": 2.46, "O67": -0.75}, "homo_lumo_gap_eV": {"r²SCAN+rVV10": 4.18}}, {"state": "the path's start", "is": "a minimum", "energy_eV": -1.53, "lengths_Å": {"Mo65–O67": 1.96, "Mo65–Ir52": 2.72, "O67–Ir51": 2.07}, "bonded_neighbours_Å": {"Ir51": "O67 2.07, Mo65 2.51, 9 Ir at 2.69 to 2.87", "Ir52": "Cl68 2.42, 9 Ir at 2.71 to 2.83, Mo65 2.72", "Mo65": "O66 1.74, O67 1.96, Cl69 2.28, Cl68 2.44, Ir51 2.51, Ir52 2.72, Ir56 2.78", "O67": "Mo65 1.96, Ir51 2.07, Ir55 2.20"}, "bader_charges_e": {"Ir51": 0.04, "Ir52": -0.01, "Mo65": 2.02, "O67": -0.9, "sum over the atoms from the gas": -0.65}, "work_function_eV": 5.72, "dipole_e_Å": -0.04, "other_bonds_since_the_reactants": "Ir51–Mo65, Ir52–Cl68, Ir55–O67, Ir56–Mo65 and Ir56–O66 formed"}, {"state": "the saddle", "is": "a saddle", "energy_eV": -1.31, "lengths_Å": {"Mo65–O67": 2.34, "Mo65–Ir52": 2.72, "O67–Ir51": 2.05}, "imaginary_wavenumber_per_cm": 103, "bonded_neighbours_Å": {"Ir51": "O67 2.05, Mo65 2.47, 9 Ir at 2.66 to 2.84", "Ir52": "9 Ir at 2.69 to 2.79, Mo65 2.72", "Mo65": "O66 1.74, O67 2.34, Cl69 2.27, Cl68 2.31, Ir51 2.47, Ir52 2.72, Ir56 2.87", "O67": "Ir51 2.05, Ir55 2.06, Ir50 2.35, Mo65 2.34"}, "bader_charges_e": {"Ir51": 0.04, "Ir52": -0.1, "Mo65": 1.94, "O67": -0.89, "sum over the atoms from the gas": -0.72}, "work_function_eV": 5.79, "dipole_e_Å": -0.08, "other_bonds_since_the_reactants": "Ir50–O67, Ir51–Mo65, Ir55–O67, Ir56–Mo65 and Ir56–O66 formed"}, {"state": "the path's end", "is": "a minimum", "energy_eV": -1.53, "lengths_Å": {"Mo65–O67": 3.42, "Mo65–Ir52": 2.39, "O67–Ir51": 2.06}, "bonded_neighbours_Å": {"Ir51": "O67 2.06, 9 Ir at 2.70 to 2.81, Mo65 2.90", "Ir52": "Mo65 2.39, 9 Ir at 2.67 to 2.82", "Mo65": "O66 1.75, Cl69 2.26, Cl68 2.26, Ir52 2.39, Ir51 2.90, Ir56 2.94", "O67": "Ir50 2.02, Ir55 2.03, Ir51 2.06"}, "bader_charges_e": {"Ir51": 0.09, "Ir52": -0.28, "Mo65": 1.9, "O67": -0.81, "sum over the atoms from the gas": -0.68}, "work_function_eV": 5.66, "dipole_e_Å": -0.01, "other_bonds_since_the_reactants": "Ir50–O67, Ir51–Mo65, Ir55–O67, Ir56–Mo65 and Ir56–O66 formed"}]}, "structures": {"about": "Positions in Å of the reacting groups and the atoms that hold them, with the vacuum along +z. The slab is periodic in its plane, so two bonded atoms may be printed a cell apart. The minima and saddles are r²SCAN+rVV10's.", "the path's start": "Ir50 4.06 -0.85 12.53; Ir51 2.72 1.52 12.64; Ir52 1.33 3.91 12.78; Ir55 5.44 1.58 12.63; Ir56 4.13 4.01 12.62; Mo65 2.82 2.83 14.77; O66 4.08 4.04 14.73; O67 3.99 1.34 14.27; Cl68 0.92 4.33 15.12; Cl69 2.25 1.75 16.70", "the saddle": "Ir50 4.07 -0.82 12.59; Ir51 2.66 1.55 12.61; Ir52 1.34 3.89 12.68; Ir55 5.46 1.57 12.62; Ir56 4.12 3.98 12.64; Mo65 2.65 2.76 14.77; O66 4.10 3.73 14.75; O67 4.05 1.04 14.03; Cl68 1.14 4.30 15.58; Cl69 2.09 1.22 16.34", "the path's end": "Ir50 4.06 -0.80 12.63; Ir51 2.67 1.56 12.67; Ir52 1.31 3.92 12.67; Ir55 5.48 1.56 12.63; Ir56 4.13 3.96 12.65; Mo65 2.22 3.46 14.82; O66 3.93 3.80 14.75; O67 4.11 0.76 13.91; Cl68 1.21 5.02 16.11; Cl69 1.63 1.60 15.97"}, "notes_on_the_results": {"doubts": ["Off the path, the search met a minimum at -2.48 eV in r²SCAN+rVV10, in which bonds have already changed (Ir53–Mo65, Ir56–Mo65 and Ir57–Cl68 formed, and Mo65–Cl68 parted). So there may be an easier way, and no value counts from it.", "Another proposed path, which might be lower, came to nothing in DFT. It reacted in another way first."]}, "run_times": ["search for the step's paths with the learned potential PET-MAD and D3(BJ) (69 atoms): 2,463 s on 16 vCPUs (AMD EPYC).", "first guesses at the step's saddles with the learned potential PET-MAD and D3(BJ) (69 atoms): 330 s on 16 vCPUs (AMD EPYC).", "searches for saddles and their ends with a learned potential, and not DFT, 3 runs (69 atoms): 9 to 174 s each on one shared H100.", "turning groups about their bonds, with no energies: 3 s on 4 vCPUs (AMD EPYC).", "relaxations with a learned potential, and not DFT, 2 runs (69 atoms): 21 to 41 s each on one shared H100.", "checks of the proposed structures with the learned potential PET-MAD and D3(BJ), 2 runs (69 atoms): 18 to 88 s each on 8 vCPUs (AMD EPYC, Intel Xeon).", "r²SCAN+rVV10 relaxation in our DFT code, with the learned potential PET-MAD choosing the steps, 9 runs (64 to 69 atoms): 95 to 1,023 s each on 16 vCPUs (AMD EPYC, Intel Xeon).", "r²SCAN+rVV10 single point in our DFT code, with a search for lower electronic states, 12 runs (64 to 69 atoms): 545 to 1,257 s each on 16 vCPUs (AMD EPYC).", "r²SCAN+rVV10 relaxation of a molecule in our DFT code, with the learned potential PET-MAD choosing the steps (5 atoms): 41 s on 8 vCPUs (AMD EPYC).", "r²SCAN+rVV10 single point of a molecule in our DFT code, with a search for lower electronic states (5 atoms): 53 s on 8 vCPUs (AMD EPYC).", "r²SCAN+rVV10 search for saddles and their ends in our DFT code, with the learned potential PET-MAD choosing the steps (69 atoms): 47,643 s on 16 vCPUs (Intel Xeon).", "search for the lowest product with the learned potential PET-MAD and D3(BJ) (69 atoms): 358 s on 16 vCPUs (AMD EPYC).", "rev-vdW-DF2 single point in our DFT code, with a search for lower electronic states, 3 runs (64 to 69 atoms): 251 to 582 s each on 16 vCPUs (AMD EPYC, Intel Xeon).", "RPBE single point in our DFT code, with a search for lower electronic states, 3 runs (64 to 69 atoms): 260 to 570 s each on 16 vCPUs (AMD EPYC, Intel Xeon 6975P-C).", "rev-vdW-DF2 single point of a molecule in our DFT code, with a search for lower electronic states (5 atoms): 41 s on 8 vCPUs (AMD EPYC).", "RPBE single point of a molecule in our DFT code, with a search for lower electronic states (5 atoms): 28 s on 8 vCPUs (Intel Xeon).", "rev-vdW-DF2 single points on 3 structures in our DFT code, with a search for lower electronic states (69 atoms): 1,225 s on 16 vCPUs (AMD EPYC).", "RPBE single points on 3 structures in our DFT code, with a search for lower electronic states (69 atoms): 1,461 s on 16 vCPUs (AMD EPYC).", "r²SCAN+rVV10 force constants by finite differences in our DFT code, 5 runs (64 to 69 atoms): 601 to 3,858 s each on 16 vCPUs (AMD EPYC, Intel Xeon).", "r²SCAN+rVV10 force constants by finite differences in our DFT code (5 atoms): 206 s on 8 vCPUs (Intel Xeon)."]}